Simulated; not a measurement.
{"formula": "Ta4Nb5Mo", "space_group": "P4/mmm", "property": "Bader charges", "method": {"name": "r²SCAN, with Bader's analysis of the density", "program": "our DFT code", "known_error": "In our tests on over 100 crystals, our DFT code's and VASP's mean charges of an element differed by 0.01 e in the median, and by about 0.3 e at most, in perchlorates, where our DFT code's match a calculation with all the electrons."}, "notes": ["Sites are numbered by element in the order of the structure's list, and are given only where an element's atoms differ by 0.05 e or more.", "A Bader charge is not an oxidation state: in a salt it's usually smaller, and in an alloy it also counts how the atoms share the space.", "Our own script averages the atoms' charges, and gives any maximum of the density on a bond between two like atoms of a non-metal or metalloid to those atoms.", "Electrons between the atoms, as in an electride, count as an atom's unless the density has a maximum there.", "The values leave out spin–orbit coupling."], "values": {"mean_charges_e": {"Ta": -0.09, "Nb": 0.19, "Mo": -0.6}, "charges_of_unlike_sites_e": {"Nb1": 0.09, "Nb2": 0.1, "Nb3": 0.34}, "mean_basin_volumes_Å3": {"Ta": 18.7, "Nb": 16.8, "Mo": 18.7}}, "structure": {"cell": {"a": 3.278, "c": 16.517}, "sites": [["Ta", "2g", 0, 0, 0.101], ["Ta", "2g", 0, 0, 0.3019], ["Nb", "1c", 0.5, 0.5, 0], ["Nb", "2h", 0.5, 0.5, 0.2018], ["Nb", "2h", 0.5, 0.5, 0.4051], ["Mo", "1b", 0, 0, 0.5]], "relaxed_in": "r²SCAN", "starting_structure": "a calculated one from the Alexandria database"}, "ground_state": {"method": "r²SCAN", "program": "our DFT code", "energy_above_hull_meV_per_atom": 29, "magnetic_order": "none"}, "run_times": {"this_property": ["Our DFT code, r²SCAN single point with Bader charges (10 atoms, 484 k-points): 36 s on 4 vCPUs (AMD EPYC)."]}}